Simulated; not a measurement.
{"subject": "A step of wet etching: the Si–N bond of Si(NH₂)₂–NH in the ring Si(NH₂)₂NH(SiH₂NH), attacked in water by HF with H₃O⁺, with 3 further water molecules", "context": "The cluster is a free molecule that stands for one site of silicon nitride, with no lattice to hold it. The etchant is met in acidified HF. Clusters and etchants are crossed systematically, so this needn't be a workable etch, and one step's rate isn't a film's etch rate.", "cluster_smiles": "N[Si:1]1(N)N[SiH2][NH:2]1", "etchant_smiles": "[FH:3].[OH3+]", "numbered_atoms": "1 is the centre, 2 leaves it, and 3 or an atom like it attacks. Protons on N, O, S and halogens are free to move, so the names are of the starting forms.", "total_charge": 1, "method": {"search": "A learned potential (OrbMol-v2), with a correction for the solvent that we fitted to DFT, searched at random for the complexes, intermediates and saddles, with protons passing directly or by way of the other molecules. It kept only paths on which the named etchant breaks the named bond, though a water may bind the centre too, and which leave the cluster's other bonds whole. So an attack by another of the molecules, on another bond or on a capping group may be faster. Most of that search ran on a quicker network that we taught to copy the potential, which then refined the lowest. All structures are closed shells, so no path by way of radicals, or of the solid's own electrons and holes, was searched.", "structures_and_vibrations": "B3LYP-D4 in PySCF, in a C-PCM continuum of water with SMD's radii (but at least 2 Å for metals), then converged the lowest candidates, followed each saddle downhill to both its ends by relaxations in short steps, and gave the vibrations, by differences of its forces. Its basis is def2-SVP on H to F, and def2-TZVP on heavier atoms without the main groups' f functions, with diffuse functions on N, chalcogens and halogens. Every structure, vibration and energy here is from DFT or beyond. ", "energies": "Final energies are single points by PySCF, in the def2-TZVPD basis with density fitting, in SMD's continuum of water at 25 °C, with SMD18's radii for Br and I and at least 2 Å for each metal. Elements past Kr have def2's scalar-relativistic core potentials, and there is no other relativity, no spin–orbit coupling and no counterpoise correction. The second continuum is C-PCM, with 1.2 times the van der Waals radii (1.32 Å for H, and at least 2.4 Å for metals) and no surface tensions. The values in a vacuum are on the same structures. There most ions with two or more negative charges don't bind their last electrons, which only the basis holds in. CCSD(T) is a composite estimate of its basis limit in a vacuum, with ωB97M-V's solvation energy added: Hartree–Fock in quadruple zeta, MP2's correlation extrapolated from triple and quadruple zeta (both by PySCF), and Psi4's DLPNO-CCSD(T) less its local MP2 in triple zeta, with its normal cut-offs, but for a tight one on pairs and looser ones on triples. The bases are jun-cc-pV(n+d)Z for H, B to F and Al to Cl, cc-pwCVnZ for the d block, and aug-cc-pwCVnZ less its highest diffuse shell for the heavier p block, with core potentials from Cu on. The d block's outer cores and the heavier p block's d shells are correlated, and other cores are frozen. On 14 small reactions of ours, the local approximation was 0.014 eV (0.6% of their mean size) from canonical CCSD(T) on average, and at most 0.04 eV (3%), and bound every complex a little too weakly.", "charges_and_bond_orders": "Charges, Wiberg's bond orders (both in intrinsic atomic orbitals) and frontier levels are ωB97M-V's in SMD. Atoms are numbered by their lines in that point's own structure, and angles are in degrees.", "free_energies": "A free energy adds to each method's energy the zero-point and thermal terms of a rigid rotor and harmonic oscillator, with Grimme's free-rotor entropy for soft modes, at 1 mol/L. Each state is the lowest arrangement that was found for it, with no symmetry number or entropy of conformers, so values are for one bond. Changes of conformer and of hydrogen bonds, the moves of protons away from an intermediate's centre or within the reactants' and products' complexes, and a metal's uptake of water are all taken to be fast.", "barriers_and_rates": "The barrier is the largest rise in free energy along the path, from the separate reactants, their complex, or any intermediate that is reached before that rise's top. B3LYP-D4, with estimated thermal terms, judges which minima off the path are so reached. But where such a minimum seemed deep enough to raise the barrier, and its way in lay within about 30 kJ/mol of that top, ωB97M-V at 25 °C settles it for all methods. Every method's barrier is along the path that is lowest by ωB97M-V, which needn't be its own lowest. Rates are Eyring's, with no tunnelling or recrossing. The continuum is that of pure water at 25 °C at every temperature, which is a rough stand-in for a hot or concentrated bath, and its own entropy is counted in the energy. Bringing molecules together costs a gas's entropy here, so a barrier from the separate reactants probably grows too fast with temperature, by roughly 15 kJ/mol in 100 K, and these rates give no reliable activation energy."}, "known_errors": "These calculations missed their check against measurements, in every method. On 31 measured rates of molecules in water, ωB97M-V's barriers are 13 kJ/mol (17%) off on average, which is over a hundredfold in rate. It orders 49 of 53 clearly different pairs of molecules' rates rightly, but its differences are about as far off as the measured ones are large. Against 19 etch rates of Si, Ge and their compounds, each taken as one site's barrier, it's 27 kJ/mol (30%) off, and orders only 16 of 21 clear pairs rightly, so it doesn't predict selectivities. Its 22 activation energies are 30 kJ/mol (51%) too low on average. No molecule tested an oxidation, fluoride's attack on Si, or any bond of Si or Ge but Si–O, and nothing tested HfO₂, ZrO₂, a low-k film or any III–V compound but AlN. For Si–N bonds, ωB97M-V's barriers are 38 kJ/mol (40%) too low on average against six etch rates of silicon nitride, and they wrongly make it faster than silica in dilute HF. In our own tests, three new searches in place of the one, with an earlier and less thorough way of following them up, moved 102 barriers by 4 kJ/mol (6%) on average, 13 of them by over 10, and by at most 26. Converging and vibrating the structures again in a triple-zeta basis on every atom moved 21 smaller cases' barriers by 1.2 kJ/mol (1.4%) on average, and by at most 4. The forces leave out the grid's response. Adding it, on a finer grid, moved 34 structures' free energies by 0.3 kJ/mol on average (0.4% of a typical barrier), and by at most 3.", "separate_reactants": {"about": "The zero of every level is the cluster alone at 1 mol/L, and the etchant together with its waters at 1 mol/L, each in the continuum. That leaves out the coming together of HF and H₃O⁺ from a dilute bath, whose free energy is +21 kJ/mol by ωB97M-V at 1 mol/L, from three waters round each.", "cluster": {"centre": "Si2", "centre's_charge": 1.74, "centre's_neighbours": [{"atoms": "Si2–N6", "group": "NH(Si), which leaves", "length_ang": 1.746, "bond_order": 0.72, "charge": -1.22, "hydrogen_bonds_accepted": 0}, {"atoms": "Si2–N1", "group": "NH₂", "length_ang": 1.708, "bond_order": 0.83, "charge": -1.05, "hydrogen_bonds_accepted": 0, "angle_from_the_leaving_atom": 110}, {"atoms": "Si2–N3", "group": "NH₂", "length_ang": 1.708, "bond_order": 0.83, "charge": -1.05, "hydrogen_bonds_accepted": 0, "angle_from_the_leaving_atom": 123}, {"atoms": "Si2–N4", "group": "NH(Si)", "length_ang": 1.746, "bond_order": 0.72, "charge": -1.22, "hydrogen_bonds_accepted": 0, "angle_from_the_leaving_atom": 86}], "highest_filled_eV": -9.117, "lowest_empty_eV": 0.886}, "etchant_with_its_waters": {"molecules": "HF + H₃O⁺ + 3 H₂O", "highest_filled_eV": -12.274, "imaginary_modes_counted_as_real_per_cm": ["30i"]}}, "mechanism": "associative: the centre takes a new group, and the bond breaks afterwards", "lowest_path_found": [{"point": "the reactants' complex", "molecules": "Si₂H₉N₄⁺ + HF + 4 H₂O", "free_energy_at_25_C_kJ_per_mol": {"ωB97M-V": -27.5, "PBE0-D3(BJ)": -31.0, "r²SCAN-D4": -25.9, "LC-ωPBE-D3(BJ)": -28.0, "ωB97M-V in C-PCM": -37.7}, "energy_without_thermal_terms_by_ωB97M-V_kJ_per_mol": -94.5, "centre": "Si2", "centre's_charge": 1.77, "centre's_neighbours": [{"atoms": "Si2–N6", "group": "NH(Si), which leaves", "length_ang": 1.717, "bond_order": 0.8, "charge": -1.18, "hydrogen_bonds_accepted": 0}, {"atoms": "Si2–N1", "group": "NH₂", "length_ang": 1.707, "bond_order": 0.83, "charge": -1.02, "hydrogen_bonds_accepted": 1, "angle_from_the_leaving_atom": 124}, {"atoms": "Si2–N3", "group": "NH₂", "length_ang": 1.676, "bond_order": 0.92, "charge": -1.03, "hydrogen_bonds_accepted": 0, "angle_from_the_leaving_atom": 115}, {"atoms": "Si2–N4", "group": "NH₂(Si)", "length_ang": 1.863, "bond_order": 0.53, "charge": -0.98, "hydrogen_bonds_accepted": 0, "angle_from_the_leaving_atom": 85}]}, {"point": "saddle 1", "what": "Between the two ends of its descents, Si2–F7 forms and H20 moves from F7 to O11.", "unstable_mode_per_cm": "163i", "that_mode_mostly_changes": ["Si2–F7", "F7–H20", "O11–H20"], "free_energy_at_25_C_kJ_per_mol": {"ωB97M-V": -14.8, "PBE0-D3(BJ)": -14.6, "r²SCAN-D4": -16.8, "LC-ωPBE-D3(BJ)": -13.3, "ωB97M-V in C-PCM": -20.1}, "energy_without_thermal_terms_by_ωB97M-V_kJ_per_mol": -88.1, "centre": "Si2", "centre's_charge": 1.75, "centre's_neighbours": [{"atoms": "Si2–N6", "group": "NH(Si), which leaves", "length_ang": 1.745, "bond_order": 0.75, "charge": -1.17, "hydrogen_bonds_accepted": 1}, {"atoms": "Si2–N1", "group": "NH₂", "length_ang": 1.688, "bond_order": 0.89, "charge": -1.03, "hydrogen_bonds_accepted": 0, "angle_from_the_leaving_atom": 129}, {"atoms": "Si2–N3", "group": "NH₃", "length_ang": 1.842, "bond_order": 0.55, "charge": -0.78, "hydrogen_bonds_accepted": 0, "angle_from_the_leaving_atom": 114}, {"atoms": "Si2–N4", "group": "NH(Si)", "length_ang": 1.733, "bond_order": 0.76, "charge": -1.2, "hydrogen_bonds_accepted": 0, "angle_from_the_leaving_atom": 87}, {"atoms": "Si2–F7", "group": "F", "length_ang": 2.428, "bond_order": 0.13, "charge": -0.61, "hydrogen_bonds_accepted": 1, "angle_from_the_leaving_atom": 82}], "other_changing_bonds": [{"atoms": "F7–H20", "length_ang": 1.159, "bond_order": 0.39}, {"atoms": "O11–H20", "length_ang": 1.191, "bond_order": 0.44}]}, {"point": "intermediate 1", "what": "an adduct", "molecules": "Si₂H₉N₄F + H₃O⁺ + 3 H₂O", "free_energy_at_25_C_kJ_per_mol": {"ωB97M-V": -64.9, "PBE0-D3(BJ)": -68.0, "r²SCAN-D4": -71.8, "LC-ωPBE-D3(BJ)": -66.0, "ωB97M-V in C-PCM": -68.8}, "energy_without_thermal_terms_by_ωB97M-V_kJ_per_mol": -141.3, "centre": "Si2", "centre's_charge": 1.76, "centre's_neighbours": [{"atoms": "Si2–N6", "group": "NH(Si), which leaves", "length_ang": 1.808, "bond_order": 0.64, "charge": -1.15, "hydrogen_bonds_accepted": 1}, {"atoms": "Si2–N1", "group": "NH₃", "length_ang": 1.992, "bond_order": 0.43, "charge": -0.76, "hydrogen_bonds_accepted": 0, "angle_from_the_leaving_atom": 89}, {"atoms": "Si2–N3", "group": "NH₂", "length_ang": 1.707, "bond_order": 0.86, "charge": -1.03, "hydrogen_bonds_accepted": 0, "angle_from_the_leaving_atom": 128}, {"atoms": "Si2–N4", "group": "NH(Si)", "length_ang": 1.838, "bond_order": 0.61, "charge": -1.17, "hydrogen_bonds_accepted": 1, "angle_from_the_leaving_atom": 82}, {"atoms": "Si2–F7", "group": "F", "length_ang": 1.656, "bond_order": 0.56, "charge": -0.61, "hydrogen_bonds_accepted": 0, "angle_from_the_leaving_atom": 114}]}, {"point": "saddle 2", "what": "Between the two ends of its descents, H26 moves from O10 to N6.", "unstable_mode_per_cm": "346i", "that_mode_mostly_changes": ["N6–H26", "O10–H26"], "free_energy_at_25_C_kJ_per_mol": {"ωB97M-V": -66.9, "PBE0-D3(BJ)": -70.7, "r²SCAN-D4": -74.7, "LC-ωPBE-D3(BJ)": -68.6, "ωB97M-V in C-PCM": -71.9}, "energy_without_thermal_terms_by_ωB97M-V_kJ_per_mol": -140.8, "note": "By ωB97M-V, with the thermal terms, it lies under a neighbouring minimum, and so is no barrier from that side.", "centre": "Si2", "centre's_charge": 1.77, "centre's_neighbours": [{"atoms": "Si2–N6", "group": "NH(Si), which leaves", "length_ang": 1.822, "bond_order": 0.61, "charge": -1.12, "hydrogen_bonds_accepted": 1}, {"atoms": "Si2–N1", "group": "NH₃", "length_ang": 1.988, "bond_order": 0.43, "charge": -0.76, "hydrogen_bonds_accepted": 0, "angle_from_the_leaving_atom": 89}, {"atoms": "Si2–N3", "group": "NH₂", "length_ang": 1.705, "bond_order": 0.86, "charge": -1.03, "hydrogen_bonds_accepted": 0, "angle_from_the_leaving_atom": 127}, {"atoms": "Si2–N4", "group": "NH(Si)", "length_ang": 1.834, "bond_order": 0.61, "charge": -1.18, "hydrogen_bonds_accepted": 1, "angle_from_the_leaving_atom": 82}, {"atoms": "Si2–F7", "group": "F", "length_ang": 1.654, "bond_order": 0.56, "charge": -0.61, "hydrogen_bonds_accepted": 0, "angle_from_the_leaving_atom": 114}], "other_changing_bonds": [{"atoms": "N6–H26", "length_ang": 1.428, "bond_order": 0.31}, {"atoms": "O10–H26", "length_ang": 1.12, "bond_order": 0.52}]}, {"point": "intermediate 2", "what": "an adduct", "molecules": "Si₂H₁₀N₄F⁺ + 4 H₂O", "energy_without_thermal_terms_by_ωB97M-V_kJ_per_mol": -210.1, "note": "It's the same molecule as intermediate 3, but for its conformer and any protons away from the centre, with a like group named as the one that leaves. So no saddle need be crossed between them.", "centre": "Si2", "centre's_charge": 1.81, "centre's_neighbours": [{"atoms": "Si2–N6", "group": "NH₂(Si), which leaves", "length_ang": 2.099, "bond_order": 0.37, "charge": -0.97, "hydrogen_bonds_accepted": 0}, {"atoms": "Si2–N1", "group": "NH₃", "length_ang": 1.848, "bond_order": 0.55, "charge": -0.79, "hydrogen_bonds_accepted": 0, "angle_from_the_leaving_atom": 88}, {"atoms": "Si2–N3", "group": "NH₂", "length_ang": 1.724, "bond_order": 0.8, "charge": -1.01, "hydrogen_bonds_accepted": 1, "angle_from_the_leaving_atom": 90}, {"atoms": "Si2–N4", "group": "NH(Si)", "length_ang": 1.727, "bond_order": 0.79, "charge": -1.18, "hydrogen_bonds_accepted": 0, "angle_from_the_leaving_atom": 78}, {"atoms": "Si2–F7", "group": "F", "length_ang": 1.675, "bond_order": 0.53, "charge": -0.63, "hydrogen_bonds_accepted": 0, "angle_from_the_leaving_atom": 174}]}, {"point": "saddle 3", "what": "Between the two ends of its descents, Si2–N6 breaks.", "unstable_mode_per_cm": "114i", "that_mode_mostly_changes": ["Si2–N6"], "free_energy_at_25_C_kJ_per_mol": {"ωB97M-V": -124.6, "PBE0-D3(BJ)": -119.0, "r²SCAN-D4": -119.9, "LC-ωPBE-D3(BJ)": -119.1, "ωB97M-V in C-PCM": -135.6}, "energy_without_thermal_terms_by_ωB97M-V_kJ_per_mol": -200.6, "centre": "Si2", "centre's_charge": 1.86, "centre's_neighbours": [{"atoms": "Si2–N6", "group": "NH₂(Si), which leaves", "length_ang": 2.572, "bond_order": 0.15, "charge": -1.02, "hydrogen_bonds_accepted": 0}, {"atoms": "Si2–N1", "group": "NH₃", "length_ang": 1.822, "bond_order": 0.57, "charge": -0.81, "hydrogen_bonds_accepted": 0, "angle_from_the_leaving_atom": 85}, {"atoms": "Si2–N3", "group": "NH₂", "length_ang": 1.71, "bond_order": 0.82, "charge": -1.01, "hydrogen_bonds_accepted": 1, "angle_from_the_leaving_atom": 84}, {"atoms": "Si2–N4", "group": "NH(Si)", "length_ang": 1.7, "bond_order": 0.83, "charge": -1.2, "hydrogen_bonds_accepted": 0, "angle_from_the_leaving_atom": 71}, {"atoms": "Si2–F7", "group": "F", "length_ang": 1.632, "bond_order": 0.6, "charge": -0.6, "hydrogen_bonds_accepted": 0, "angle_from_the_leaving_atom": 174}]}, {"point": "the products' complex", "molecules": "Si₂H₁₄N₄O₂F⁺ + 2 H₂O", "free_energy_at_25_C_kJ_per_mol": {"ωB97M-V": -237.5, "PBE0-D3(BJ)": -218.1, "r²SCAN-D4": -231.3, "LC-ωPBE-D3(BJ)": -236.4, "ωB97M-V in C-PCM": -244.3}, "energy_without_thermal_terms_by_ωB97M-V_kJ_per_mol": -323.8, "centre": "Si2", "centre's_charge": 1.81, "centre's_neighbours": [{"atoms": "Si2–N6", "group": "NH₂(Si), which leaves", "length_ang": 3.697, "bond_order": 0, "charge": -1.03, "hydrogen_bonds_accepted": 1}, {"atoms": "Si2–N1", "group": "NH₃", "length_ang": 1.956, "bond_order": 0.45, "charge": -0.76, "hydrogen_bonds_accepted": 0}, {"atoms": "Si2–N3", "group": "NH₃", "length_ang": 1.948, "bond_order": 0.46, "charge": -0.76, "hydrogen_bonds_accepted": 0}, {"atoms": "Si2–N4", "group": "NH₂(Si)", "length_ang": 1.968, "bond_order": 0.46, "charge": -0.94, "hydrogen_bonds_accepted": 0}, {"atoms": "Si2–F7", "group": "F", "length_ang": 1.716, "bond_order": 0.48, "charge": -0.63, "hydrogen_bonds_accepted": 0}, {"atoms": "Si2–O8", "group": "OH", "length_ang": 1.73, "bond_order": 0.61, "charge": -0.9, "hydrogen_bonds_accepted": 1}, {"atoms": "Si2–O9", "group": "OH", "length_ang": 1.711, "bond_order": 0.63, "charge": -0.95, "hydrogen_bonds_accepted": 0}]}], "barrier": {"at_25_C_kJ_per_mol": {"ωB97M-V": 15.4, "PBE0-D3(BJ)": 16.4, "r²SCAN-D4": 14.5, "LC-ωPBE-D3(BJ)": 18.1, "ωB97M-V in C-PCM": 17.6}, "range_over_the_methods_kJ_per_mol": 3.6, "that_range_as_percent_of_ωB97M-V's_barrier": 23, "by_ωB97M-V_it_runs": "from intermediate 3, a side well that is reached more easily than that top, to saddle 3", "its_parts_by_ωB97M-V_kJ_per_mol": {"energy_in_a_vacuum": 14.2, "the_continuum": 4.5, "zero_point_energy": -4.5, "thermal_enthalpy": -1.8, "minus_T_times_entropy": 3.0}, "the_same_rise_by_the_structures'_B3LYP-D4_kJ_per_mol": 5.3}, "rates": [{"celsius": 25, "barrier_by_ωB97M-V_kJ_per_mol": 15.4, "log10_of_the_rate_per_second_with_1_mol_per_L_of_etchant_with_its_parts_together": {"ωB97M-V": 10.1, "PBE0-D3(BJ)": 9.9, "r²SCAN-D4": 10.3, "LC-ωPBE-D3(BJ)": 9.6, "ωB97M-V in C-PCM": 9.7}}, {"celsius": 80, "barrier_by_ωB97M-V_kJ_per_mol": 15.9, "log10_of_the_rate_per_second_with_1_mol_per_L_of_etchant_with_its_parts_together": {"ωB97M-V": 10.5, "PBE0-D3(BJ)": 10.3, "r²SCAN-D4": 10.7, "LC-ωPBE-D3(BJ)": 10.1, "ωB97M-V in C-PCM": 10.1}}], "another_path": {"mechanism": "associative: the centre takes a new group, and the bond breaks afterwards", "points": ["the reactants' complex", {"point": "saddle 4", "what": "Between the two ends of its descents, Si2–F7 forms.", "unstable_mode_per_cm": "93i", "that_mode_mostly_changes": ["Si2–F7"], "free_energy_at_25_C_kJ_per_mol": {"ωB97M-V": -9.0, "PBE0-D3(BJ)": -7.4, "r²SCAN-D4": -6.9, "LC-ωPBE-D3(BJ)": -10.2, "ωB97M-V in C-PCM": -11.4}, "energy_without_thermal_terms_by_ωB97M-V_kJ_per_mol": -81.6, "centre": "Si2", "centre's_charge": 1.78, "centre's_neighbours": [{"atoms": "Si2–N6", "group": "NH₂(Si), which leaves", "length_ang": 1.826, "bond_order": 0.59, "charge": -0.98, "hydrogen_bonds_accepted": 0}, {"atoms": "Si2–N1", "group": "NH₂", "length_ang": 1.664, "bond_order": 0.96, "charge": -1.02, "hydrogen_bonds_accepted": 0, "angle_from_the_leaving_atom": 124}, {"atoms": "Si2–N3", "group": "NH₃", "length_ang": 1.807, "bond_order": 0.6, "charge": -0.8, "hydrogen_bonds_accepted": 0, "angle_from_the_leaving_atom": 106}, {"atoms": "Si2–N4", "group": "NH(Si)", "length_ang": 1.705, "bond_order": 0.84, "charge": -1.18, "hydrogen_bonds_accepted": 0, "angle_from_the_leaving_atom": 86}, {"atoms": "Si2–F7", "group": "F", "length_ang": 2.74, "bond_order": 0.07, "charge": -0.72, "hydrogen_bonds_accepted": 3, "angle_from_the_leaving_atom": 78}]}, "intermediate 2", "saddle 3", "the products' complex"], "barrier_at_25_C_kJ_per_mol": {"ωB97M-V": 18.5, "PBE0-D3(BJ)": 23.6, "r²SCAN-D4": 19.0, "LC-ωPBE-D3(BJ)": 18.1, "ωB97M-V in C-PCM": 26.3}}, "other_minima": [{"point": "intermediate 3", "what": "an adduct", "molecules": "Si₂H₁₀N₄F⁺ + 4 H₂O", "free_energy_at_25_C_kJ_per_mol": {"ωB97M-V": -140.0, "PBE0-D3(BJ)": -133.5, "r²SCAN-D4": -134.4, "LC-ωPBE-D3(BJ)": -137.2, "ωB97M-V in C-PCM": -148.0}, "energy_without_thermal_terms_by_ωB97M-V_kJ_per_mol": -219.4, "note": "It's the same molecule as intermediate 2, but for its conformer and any protons away from the centre, with a like group named as the one that leaves. So no saddle need be crossed between them.", "centre": "Si2", "centre's_charge": 1.79, "centre's_neighbours": [{"atoms": "Si2–N6", "group": "NH(Si), which leaves", "length_ang": 1.727, "bond_order": 0.78, "charge": -1.19, "hydrogen_bonds_accepted": 0}, {"atoms": "Si2–N1", "group": "NH₂", "length_ang": 1.721, "bond_order": 0.8, "charge": -1.02, "hydrogen_bonds_accepted": 1, "angle_from_the_leaving_atom": 125}, {"atoms": "Si2–N3", "group": "NH₃", "length_ang": 1.896, "bond_order": 0.51, "charge": -0.78, "hydrogen_bonds_accepted": 0, "angle_from_the_leaving_atom": 95}, {"atoms": "Si2–N4", "group": "NH₂(Si)", "length_ang": 2.07, "bond_order": 0.39, "charge": -0.95, "hydrogen_bonds_accepted": 0, "angle_from_the_leaving_atom": 79}, {"atoms": "Si2–F7", "group": "F", "length_ang": 1.637, "bond_order": 0.59, "charge": -0.59, "hydrogen_bonds_accepted": 0, "angle_from_the_leaving_atom": 117}]}], "net_reaction": {"about": "That bond's reaction with the neutral reagent, between separate molecules in the continuum with no explicit water, each at 1 mol/L but for water, which is pure. Against eight measured equilibria, ωB97M-V's net reactions are 28 kJ/mol (109%) too favourable for the four in which HF replaces a borate's OH, and 6 (47%) off on average for the rest. Against the NBS tables (Wagman et al., J. Phys. Chem. Ref. Data 11, Suppl. 2, 1982), ωB97M-V in SMD hydrates a lone HF 14 kJ/mol (43%) too weakly, and a water 4 kJ/mol (16%) too strongly, which by itself makes the side with HF too high.", "smiles": "F + N[Si]1(N)N[SiH2]N1 >> N[SiH2]N[Si](N)(N)F", "free_energy_at_25_C_kJ_per_mol": {"ωB97M-V": -131.6, "PBE0-D3(BJ)": -125.6, "r²SCAN-D4": -136.2, "LC-ωPBE-D3(BJ)": -127.0, "CCSD(T)": -128.3, "ωB97M-V in C-PCM": -130.6}, "energy_without_thermal_terms_by_ωB97M-V_kJ_per_mol": -168.6}, "other_saddles_or_held_points": {"about": "These are the structures' own B3LYP-D4 energies, with no thermal terms, above the reactants' complex. None is on the paths above.", "list": [{"between": ["the products' complex", "an adduct"], "is_a_saddle": true, "energy_kJ_per_mol": -50.4, "changing_bonds_ang": ["Si–N 2.39"]}, {"between": ["an adduct", "an adduct"], "is_a_saddle": true, "energy_kJ_per_mol": -38.8, "changing_bonds_ang": ["N–H 1.21", "O–H 1.32"]}, {"between": ["intermediate 2", "an adduct"], "is_a_saddle": true, "energy_kJ_per_mol": -37.9, "changing_bonds_ang": ["O–H 1.18", "O–H 1.25"]}, {"between": ["an adduct", "an adduct"], "is_a_saddle": true, "energy_kJ_per_mol": -37.7, "changing_bonds_ang": ["N–H 1.36", "O–H 1.17"]}, {"between": ["intermediate 3", "intermediate 1"], "is_a_saddle": true, "energy_kJ_per_mol": -11.6, "changing_bonds_ang": ["N–H 1.81", "O–H 1.16", "O–H 1.28"]}, {"between": ["intermediate 1", "an adduct"], "is_a_saddle": true, "energy_kJ_per_mol": -5.0, "changing_bonds_ang": ["N–H 1.66", "O–H 1.15", "O–H 1.27", "O–H 1.03"]}, {"between": ["the reactants' complex", "an adduct"], "is_a_saddle": true, "energy_kJ_per_mol": 21.6, "changing_bonds_ang": ["Si–F 2.40", "F–H 1.13", "O–H 1.22"]}]}, "starts_in_the_search": 7970, "series": ["Si(NH₂)₂ in a ring of NH and SiH₂, in which what changes is the ring's size", "Si(NH₂)₂–NH in the ring Si(NH₂)₂NH(SiH₂NH) with each etchant"], "structures_ang": {"the separate cluster": ["N -1.370 1.472 0.469", "Si -0.009 0.477 0.195", "N 1.315 1.422 0.716", "N 0.130 -1.154 0.803", "Si 0.036 -1.875 -0.768", "N -0.102 -0.263 -1.384", "H -2.292 1.193 0.141", "H -1.432 2.076 1.285", "H 1.346 2.427 0.559", "H 2.249 1.024 0.769", "H 0.429 -1.512 1.703", "H 1.241 -2.639 -1.189", "H -1.138 -2.753 -1.020", "H -0.403 0.104 -2.280"], "the reactants' complex": ["N -0.138 2.471 -0.717", "Si 1.203 1.558 -0.184", "N 2.107 1.121 -1.526", "N 0.508 0.173 0.851", "Si 1.555 0.692 2.253", "N 2.121 1.943 1.216", "F -0.663 -1.287 -2.636", "O -2.341 -0.350 0.909", "O 0.564 -2.351 -0.462", "O -1.949 0.462 -1.634", "O -1.619 -2.955 1.111", "H -0.764 2.866 -0.013", "H 0.025 3.160 -1.452", "H 3.041 0.727 -1.450", "H 1.705 1.005 -2.454", "H 0.692 -0.775 0.450", "H 2.515 -0.368 2.613", "H 0.720 1.091 3.401", "H 2.811 2.674 1.367", "H -0.521 0.186 1.010", "H -2.220 0.142 -0.733", "H -2.209 -1.327 1.028", "H -3.090 -0.100 1.470", "H 1.315 -2.929 -0.661", "H 0.207 -2.053 -1.329", "H -1.340 1.221 -1.435", "H -1.225 -0.513 -2.202", "H -2.186 -3.608 0.675", "H -0.824 -2.873 0.532"], "saddle 1": ["N -1.934 1.692 -1.940", "Si -1.270 0.351 -1.161", "N 0.557 0.459 -1.373", "N -1.716 -1.128 -1.949", "Si -2.355 -1.849 -0.515", "N -1.770 -0.415 0.325", "F -0.607 2.121 0.362", "O 2.192 -1.285 0.184", "O 3.259 1.193 0.719", "O 0.300 -1.054 2.116", "O 0.964 1.532 2.008", "H -1.843 2.635 -1.574", "H -2.763 1.571 -2.518", "H 0.805 0.308 -2.359", "H 0.923 1.381 -1.111", "H -1.587 -1.469 -2.895", "H -3.825 -2.034 -0.454", "H -1.705 -3.110 -0.083", "H -2.249 0.084 1.073", "H 0.167 1.847 1.181", "H 1.098 -0.249 -0.826", "H 2.509 -2.156 -0.097", "H 1.597 -1.432 0.957", "H 4.049 1.190 1.281", "H 3.087 0.247 0.501", "H -0.026 -1.581 2.861", "H -0.469 -0.925 1.496", "H 0.747 0.583 2.226", "H 1.864 1.489 1.564"], "intermediate 1": ["N 1.027 -0.892 -2.041", "Si 1.343 -0.455 -0.123", "N 2.966 -0.956 -0.294", "N 1.438 0.175 1.601", "Si 1.161 1.813 1.154", "N 0.663 1.194 -0.418", "F 0.199 -1.613 0.182", "O -2.909 0.082 1.453", "O -1.983 -0.848 -2.583", "O -1.916 0.992 -0.711", "O -0.838 -0.702 2.964", "H 1.311 -1.849 -2.272", "H 0.030 -0.824 -2.290", "H 3.634 -0.867 0.466", "H 3.367 -1.400 -1.115", "H 2.111 -0.152 2.291", "H 2.340 2.714 1.093", "H 0.076 2.513 1.884", "H 0.862 1.690 -1.288", "H 1.539 -0.275 -2.680", "H -2.331 0.632 0.165", "H -2.160 -0.184 2.059", "H -3.410 0.759 1.934", "H -2.416 -1.681 -2.335", "H -2.390 -0.589 -3.425", "H -0.865 1.089 -0.558", "H -2.027 0.288 -1.423", "H -0.018 -0.390 2.480", "H -0.805 -0.264 3.828"], "saddle 2": ["N 1.019 -0.893 -2.041", "Si 1.341 -0.466 -0.126", "N 2.969 -0.935 -0.310", "N 1.436 0.165 1.593", "Si 1.139 1.802 1.166", "N 0.632 1.188 -0.415", "F 0.206 -1.629 0.182", "O -2.919 0.137 1.473", "O -1.976 -0.881 -2.582", "O -1.890 1.009 -0.726", "O -0.851 -0.731 2.963", "H 1.313 -1.846 -2.277", "H 0.019 -0.837 -2.286", "H 3.640 -0.836 0.446", "H 3.373 -1.367 -1.136", "H 2.096 -0.169 2.293", "H 2.304 2.718 1.086", "H 0.046 2.484 1.899", "H 0.876 1.690 -1.272", "H 1.521 -0.268 -2.680", "H -2.314 0.673 0.142", "H -2.175 -0.159 2.068", "H -3.382 0.836 1.960", "H -2.409 -1.709 -2.322", "H -2.379 -0.638 -3.431", "H -0.786 1.096 -0.560", "H -2.011 0.296 -1.420", "H -0.033 -0.420 2.479", "H -0.803 -0.311 3.835"], "intermediate 2": ["N 1.194 0.726 0.056", "Si 0.923 -0.574 -1.229", "N -0.231 -0.134 -2.431", "N 1.545 -2.133 -0.822", "Si 0.319 -2.863 0.124", "N -0.613 -1.342 -0.020", "F 2.251 -0.045 -2.102", "O -1.111 2.384 0.706", "O 1.403 -0.383 2.685", "O -1.252 0.249 2.406", "O -1.719 2.244 -1.918", "H 0.370 1.337 0.234", "H 1.970 1.346 -0.202", "H -1.142 1.462 -2.121", "H -1.102 -0.656 -2.506", "H 2.438 -2.496 -1.144", "H -0.405 -3.995 -0.493", "H 0.658 -3.176 1.526", "H -1.516 -1.428 -0.497", "H 0.449 -0.162 2.795", "H -1.331 1.081 1.883", "H -0.818 -0.848 0.865", "H -0.910 3.293 0.975", "H -2.053 0.184 2.946", "H 1.430 0.319 0.990", "H 0.145 0.034 -3.364", "H 1.868 0.169 3.332", "H -1.415 2.434 -0.239", "H -1.347 2.973 -2.438"], "saddle 3": ["N 1.433 -0.245 -0.165", "Si 0.950 1.113 0.949", "N -0.508 0.731 1.756", "N 1.425 2.640 0.372", "Si 0.428 3.225 -0.911", "N -0.602 1.821 -0.977", "F 2.046 0.794 2.115", "O -0.222 -0.814 -2.397", "O 1.342 -2.702 1.253", "O -1.302 -1.974 1.412", "O -2.332 -1.985 -1.136", "H 2.370 -0.079 -0.554", "H 1.485 -1.159 0.351", "H -0.454 0.765 2.776", "H -1.369 1.176 1.445", "H 2.228 3.117 0.781", "H -0.333 4.445 -0.559", "H 1.176 3.442 -2.170", "H -0.539 1.193 -1.783", "H 0.802 -0.415 -0.985", "H -0.995 -1.299 -2.007", "H 0.204 -1.441 -3.000", "H -1.587 1.938 -0.736", "H 1.476 -3.478 0.688", "H 0.364 -2.625 1.362", "H -1.061 -1.022 1.566", "H -1.877 -2.224 2.151", "H -2.018 -2.044 -0.200", "H -2.528 -2.897 -1.397"], "the products' complex": ["N 0.439 -1.016 2.026", "Si -0.267 0.207 0.671", "N -0.741 1.431 -0.769", "N 0.458 -1.043 -0.665", "Si 2.232 -0.999 -1.020", "N 3.120 -1.253 0.416", "F 1.278 0.953 0.696", "O -0.888 1.284 1.874", "O -1.745 -0.642 0.519", "O -3.053 2.729 1.051", "O -1.045 -0.381 -3.105", "H -0.166 -1.830 2.169", "H 0.513 -0.544 2.932", "H 3.411 -0.471 1.000", "H -0.016 2.135 -0.933", "H -0.060 -0.917 -1.556", "H 2.450 0.280 -1.721", "H 2.488 -2.149 -1.913", "H -0.571 -0.383 -3.952", "H 1.381 -1.364 1.793", "H -2.317 2.206 1.454", "H -3.821 2.140 1.085", "H -0.236 1.901 2.234", "H -1.863 -0.875 -3.271", "H -2.446 -0.310 1.096", "H -1.594 1.943 -0.515", "H 3.797 -2.013 0.451", "H 0.191 -1.993 -0.376", "H -0.931 0.974 -1.672"], "saddle 4": ["N -1.919 -1.155 -1.688", "Si -1.355 -0.339 -0.352", "N -0.757 1.288 -0.859", "N -2.401 -0.299 0.994", "Si -1.336 -1.023 2.144", "N -0.097 -1.006 0.792", "F 0.850 -0.479 -1.972", "O 1.282 -2.827 -0.934", "O 3.085 0.537 -1.169", "O 1.992 0.710 1.336", "O 0.138 2.821 1.344", "H -2.665 -1.844 -1.612", "H -1.369 -1.239 -2.540", "H -1.457 1.823 -1.391", "H 0.048 1.089 -1.488", "H -3.376 -0.020 1.071", "H -1.643 -2.399 2.569", "H -0.879 -0.175 3.259", "H 0.323 -1.898 0.456", "H -0.455 2.823 2.112", "H 0.733 -0.366 0.988", "H 0.759 -3.494 -1.402", "H 1.155 -1.984 -1.449", "H 2.242 0.159 -1.552", "H 3.236 1.367 -1.645", "H 2.450 0.747 0.459", "H 1.470 1.538 1.392", "H 0.380 3.750 1.204", "H -0.434 1.895 -0.067"], "intermediate 3": ["N 1.338 -1.831 -0.376", "Si 1.372 -0.136 -0.083", "N 0.554 -0.282 1.621", "N 2.156 0.229 -1.963", "Si 0.771 1.328 -2.284", "N 0.219 0.990 -0.703", "F 2.733 0.494 0.576", "O -2.329 1.601 0.960", "O -2.197 -1.130 1.041", "O -0.261 2.345 2.617", "O -1.356 -2.202 -1.328", "H 1.946 -2.234 -1.087", "H 1.270 -2.469 0.417", "H 0.423 0.650 2.060", "H -0.393 -0.700 1.559", "H 3.082 0.667 -1.932", "H -0.049 0.822 -3.404", "H 1.220 2.711 -2.551", "H -0.614 1.329 -0.220", "H 1.095 -0.851 2.281", "H -2.423 0.619 1.006", "H -2.014 -1.581 0.177", "H -3.228 1.960 0.984", "H 2.238 -0.579 -2.589", "H -2.793 -1.714 1.532", "H 0.224 3.062 2.180", "H -1.056 2.196 2.051", "H -1.531 -3.146 -1.459", "H -0.397 -2.147 -1.085"]}, "run_times": ["search by a learned potential (OrbMol-v2) plus a model of solvation (29 atoms): 825 s on 32 vCPUs (AMD EPYC).", "convergence of saddles, with the descents to their ends, by B3LYP-D4 in C-PCM water, in PySCF, 11 runs (29 atoms): 225 to 735 s each on 8 vCPUs (AMD EPYC, Intel Xeon).", "relaxation of the lowest candidates by B3LYP-D4 in C-PCM water, in PySCF, 5 runs (29 atoms): 270 to 487 s each on 8 vCPUs (AMD EPYC).", "vibrations by B3LYP-D4 in C-PCM water, in PySCF, 11 runs (14 to 29 atoms): 101 to 1,262 s each on 16 vCPUs (AMD EPYC, Intel Xeon).", "def2-TZVPD single points in PySCF, in four functionals in SMD water, and in ωB97M-V also in C-PCM and a vacuum, 18 runs (2 to 29 atoms): 11 to 1,440 s each on 4 vCPUs (AMD EPYC, Intel Xeon).", "search by a learned potential (OrbMol-v2) plus a model of solvation, 4 runs (14 to 16 atoms): 87 to 392 s each on 16 vCPUs (AMD EPYC, Intel Xeon).", "relaxation of the lowest candidates by B3LYP-D4 in C-PCM water, in PySCF, 8 runs (2 to 16 atoms): 12 to 212 s each on 4 vCPUs (AMD EPYC, Intel Xeon).", "vibrations by B3LYP-D4 in C-PCM water, in PySCF, 2 runs (2 to 15 atoms): 7 to 311 s each on 4 vCPUs (AMD EPYC).", "search by a learned potential (OrbMol-v2) plus a model of solvation (2 atoms): 11 s on 4 vCPUs (AMD EPYC)."]}